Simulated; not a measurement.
{"formula": "NaCl", "space_group": "Fm-3m", "property": "infrared spectrum", "method": {"name": "r²SCAN, from the harmonic vibrations at Γ and the Born charges", "program": "dft", "known_error": "In our tests of r²SCAN on 200 measured infrared and Raman lines of 41 crystals, half of the frequencies were within 1.6% and nine in ten within 7%, soft ones worst, but no intensity was compared with a measurement."}, "notes": ["By symmetry, the optical modes are T1u, seen in infrared spectra alone.", "The lines are at their harmonic, transverse frequencies. Stability away from Γ wasn't calculated. Intensities are areas, averaged over directions and for a mole of the formula as it's written. A relative one has the largest as 100. Only the main shares of the kinetic energy are given.", "The remaining notes are on the crystal's structure and ground state.", "The gap of a halide in r²SCAN is typically 25 to 35% too narrow, by our tests."], "structure": {"cell": {"a": 5.608}, "sites": [["Na", "4a", 0, 0, 0], ["Cl", "4b", 0.5, 0.5, 0.5]], "relaxed_in": "r²SCAN", "starting_structure": "a measured one from the Crystallography Open Database"}, "values": {"infrared_active_lines": 1, "strongest_line_cm-1": 174, "its_intensity_km_per_mol": 244, "total_intensity_km_per_mol": 244, "highest_polar_longitudinal_frequency_cm-1": 262, "lines": [{"frequency_cm-1": 174, "symmetry": "T1u", "relative_intensity": 100, "raman_active": false, "kinetic_energy": "Na 61%, Cl 39%"}]}, "measured": ["The measured highest infrared-active phonon that isn't an LO mode is 164 cm⁻¹, by far-infrared transmission, on a film (Fuller, thesis, 1965).", "A measured frequency includes anharmonicity, which a harmonic one leaves out, and a mode that the measurement doesn't see can lie higher.", "Measured: zone-centre LO phonon 264 cm⁻¹ (rock-salt, single crystal, from assignment of second-order Raman spectra).", "Measured: zone-centre LO phonon 33.4 meV (300 K)."], "ground_state": {"method": "r²SCAN", "program": "dft", "energy_above_hull_meV_per_atom": 0, "magnetic_order": "none"}, "notes_on_the_results": {"notes": ["The measured lines, matched by symmetry and order, are as quoted by Abou Haibeh and Huberman (arXiv:2311.05107).", "The Born charges, as means over directions and each element's atoms, are 1.08 for Na and −1.08 for Cl. A flat surface's strongest phonon polariton, at which the permittivity is −1, lies at 240 cm⁻¹."]}, "run_times": {"this_property": ["r²SCAN DFPT Γ-point phonons, permittivity and Born charges with their ground state (2 atoms, 6×6×6 k-mesh, further k-points of its own for the field's response): 5 s on 4 vCPUs (AMD EPYC)."]}}